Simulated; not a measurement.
{"formula": "Y4Ni3Ga", "space_group": "Pmm2", "property": "plasma frequency and Fermi velocity", "method": {"name": "r²SCAN", "program": "The DFT code and BoltzTraP2 26.3.1", "known_error": "In our tests on 28 metals, its plasma frequencies missed the measured ones by 13% in the median and were mostly too high, most of all in the magnets Fe and FeSn, at 1.7 and 2.6 times the measured."}, "notes": ["BoltzTraP2 interpolated the bands from 546 irreducible k-points. The sums over the Fermi surface are at 300 K, without spin–orbit coupling. The plasma frequency is Drude's, unscreened. All electrons are taken to have one mean free path λ, which isn't calculated. Correlations that make electrons heavier are left out."], "values": {"plasma_frequency_eV": 3.03, "rms_fermi_velocity_1e5_m_per_s": 3.55, "resistivity_times_mean_free_path_1e-16_ohm_m2": 20.4, "lowest_plasma_frequency_eV": 1.67, "highest_plasma_frequency_eV": 3.79, "resistivity_times_mean_free_path_along_best_axis_1e-16_ohm_m2": 13.1, "resistivity_times_mean_free_path_along_worst_axis_1e-16_ohm_m2": 64.9}, "structure": {"cell": {"a": 3.779, "b": 4.278, "c": 10.361}, "sites": [["Y", "1a", 0, 0, 0], ["Y", "1b", 0, 0.5, 0.2946], ["Y", "1c", 0.5, 0, 0.5067], ["Y", "1d", 0.5, 0.5, 0.7727], ["Ni", "1a", 0, 0, 0.7067], ["Ni", "1b", 0, 0.5, 0.5738], ["Ni", "1c", 0.5, 0, 0.213], ["Ga", "1d", 0.5, 0.5, 0.0744]], "relaxed_in": "r²SCAN", "starting_structure": "a calculated one from the Alexandria database"}, "ground_state": {"method": "r²SCAN", "program": "dft", "energy_above_hull_meV_per_atom": 28, "magnetic_order": "none"}, "notes_on_the_results": {"notes": ["The plasma frequency is 3.79 eV along a, 3.24 along b and 1.67 along c, with a root mean square of 3.03. On their own k-mesh, these sums have 0.58 states per eV and atom at the Fermi level.", "The resistivity times λ is 13.1 × 10⁻¹⁶ Ω m² along a, 18.1 along b and 64.9 along c, with a harmonic mean of 20.4."]}, "run_times": {"this_property": ["r²SCAN single point with band energies (8 atoms, 288 k-points, bands at 90 k-points): 36 s on 4 vCPUs (AMD EPYC).", "r²SCAN single point with band energies, 4 runs (8 atoms, 288 k-points): from 14 s (bands at 225 k-points) to 25 s (bands at 320 k-points) on 16 vCPUs (AMD EPYC), summing to 83 s.", "BoltzTraP2, band interpolation and Boltzmann transport, 3 runs (8 atoms, 7 bands): from 3 s (90 irreducible k-points) to 4 s (546 irreducible k-points) on 4 vCPUs (AMD EPYC), summing to 10 s.", "Together these used 25 vCPU-minutes."]}}